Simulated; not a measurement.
{"formula": "C14H13BClF2N3O", "space_group": "P-1", "property": "spin–orbit splittings at the band edges", "method": {"name": "r²SCAN with spin–orbit coupling", "program": "dft", "known_error": "In our tests on 11 semiconductors with no atom heavier than tellurium, r²SCAN's split-off energies were typically 5% under the measured ones (in Carrier and Wei, arXiv:cond-mat/0403409), while its gaps are usually too narrow, and its spin splittings have had only one test against measurement (Sakano et al., arXiv:1205.3005)."}, "notes": ["The bands, and so the gap, were made self-consistent with spin–orbit coupling, with no atom moved.", "The crystal has an inversion, which with time reversal keeps every level twofold, so no band's spins are split.", "Coordinates of k are in the reciprocal axes of the conventional cell."], "caution": "The crystal's structure or ground state is in some doubt; see the notes after the results.", "structure": {"cell": {"a": 6.427, "b": 9.71, "c": 10.654, "alpha": 86.55, "beta": 80.08, "gamma": 88.62}, "sites": [["C", "2i", 0.0588, 0.2441, 0.4687], ["C", "2i", 0.0742, 0.342, 0.5574], ["C", "2i", 0.0797, 0.3339, 0.0657], ["C", "2i", 0.0839, 0.5319, 0.2511], ["C", "2i", 0.1016, 0.5388, 0.757], ["C", "2i", 0.1047, 0.6354, 0.8458], ["C", "2i", 0.0916, 0.6315, 0.3451], ["C", "2i", 0.1143, 0.8319, 0.0302], ["C", "2i", 0.147, 0.9147, 0.6132], ["C", "2i", 0.1922, 0.1085, 0.2938], ["C", "2i", 0.2289, 0.2054, 0.3748], ["C", "2i", 0.2615, 0.2203, 0.879], ["C", "2i", 0.2674, 0.4028, 0.0759], ["C", "2i", 0.2681, 0.498, 0.1661], ["H", "2i", 0.0832, 0.8995, 0.1089], ["H", "2i", 0.1658, 0.894, 0.9415], ["H", "2i", 0.2218, 0.3953, 0.5482], ["H", "2i", 0.2465, 0.5187, 0.6919], ["H", "2i", 0.2245, 0.1461, 0.8139], ["H", "2i", 0.2429, 0.7606, 0.0469], ["H", "2i", 0.2513, 0.6868, 0.8488], ["H", "2i", 0.3005, 0.9618, 0.6054], ["H", "2i", 0.3082, 0.3162, 0.8232], ["H", "2i", 0.3805, 0.2531, 0.3687], ["H", "2i", 0.3962, 0.181, 0.9211], ["H", "2i", 0.4134, 0.379, 0.0135], ["H", "2i", 0.4144, 0.547, 0.1741], ["B", "2i", 0.3329, 0.7581, 0.4438], ["O", "2i", 0.2713, 0.6999, 0.3332], ["N", "2i", 0.0073, 0.0447, 0.2984], ["N", "2i", 0.077, 0.2416, 0.9758], ["N", "2i", 0.1315, 0.8186, 0.5301], ["Cl", "2i", 0.3959, 0.0625, 0.1748], ["F", "2i", 0.4151, 0.6529, 0.5175], ["F", "2i", 0.4787, 0.8609, 0.4067]], "relaxed_in": "r²SCAN+rVV10", "starting_structure": "a measured one from the Crystallography Open Database"}, "values": {"r²SCAN_gap_without_the_coupling_eV": 1.68, "r²SCAN_gap_with_the_coupling_eV": 1.68, "valence_top_at": "zone-boundary point k = (0, 0.5, 0.5)", "conduction_bottom_at": "zone-boundary point k = (0.5, 0, 0.5)", "valence_spin_splitting_meV": 0, "valence_spin_splitting_coefficient_α_eV_Å": 0, "conduction_spin_splitting_meV": 0, "conduction_spin_splitting_coefficient_α_eV_Å": 0}, "ground_state": {"method": "r²SCAN+rVV10", "program": "dft", "energy_above_hull_meV_per_atom": 240, "magnetic_order": "none"}, "notes_on_the_results": {"notes": ["Without the coupling, neither edge is a threefold level that lies clear of the other bands, so no split-off energy is given.", "The remaining notes are on the crystal's structure and ground state.", "Its volume ends 9% smaller than in the measured structure from which it began. The calculation leaves out thermal and zero-point expansion.", "In our tests on crystals of molecules, so narrow a gap in r²SCAN+rVV10 was typically 25 to 40% narrower than HSE06's, which may itself be too narrow."]}, "run_times": {"this_property": ["r²SCAN single point, 2 runs (70 atoms): 9 s (18 k-points) and 46 s (60 k-points) on 16 vCPUs (Intel Xeon).", "r²SCAN single point with band energies, 3 runs (70 atoms, 18 k-points): from 12 s (bands at 15 k-points) to 1.9 min (bands at 96 k-points) on 16 vCPUs (Intel Xeon), summing to 2.8 min.", "r²SCAN+SOC single point with band energies (70 atoms, 18 k-points, with a search for the band edges over many further k-points): 29 s on 16 vCPUs (Intel Xeon).", "Together these used 66 vCPU-minutes."]}}